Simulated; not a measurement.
{"formula": "K3Sm2AcTe6", "space_group": "C2/m", "property": "refractive index and optical absorption", "method": {"name": "r²SCAN+rVV10 by independent particles, moved to HSE06's gap, without excitons, local fields, phonons or spin–orbit coupling", "program": "our DFT code", "known_error": "We have no test with 4f electrons held in the core, and in our tests on 54 other crystals with direct gaps over 1.2 eV, it missed the refractive index measured below the gap by 3% on average."}, "notes": ["If p, d or f levels of Te form a band edge, spin–orbit coupling mixes them, which can brighten a weak or forbidden transition, though not one that parity forbids, and can shrink the spread between polarisations. The 4f electrons of Sm are held in the core, so every transition from or to them is missing, and the real crystal can absorb light below these onsets.", "The onsets share the error of HSE06's gap. In our tests on six semiconductors with 4f electrons in the core, HSE06's gap was narrower than the measured one, mostly an edge of absorption, by 0.35 eV on average and by up to 0.6.", "Coordinates of k are in the reciprocal axes of the conventional cell.", "The remaining notes are on the crystal's structure and ground state.", "Sm is calculated as trivalent, with its 4f electrons held in the core, so their moment and levels are left out. Its PAW file is pslibrary's, regenerated with an added f projector that was set by agreement with VASP.", "Sm's empty 4f level may really lie below the conduction band, and narrow the gap.", "The gap in r²SCAN+rVV10 is typically 20 to 30% too narrow, by our tests.", "With spin–orbit coupling a gap in r²SCAN+rVV10 is usually too narrow, so it needn't be nearer the real one than the gap without.", "The ground state's values with spin–orbit coupling are our DFT code's without it, plus the changes that VASP finds in r²SCAN, since our DFT code can't add it with our PAW files that hold 4f electrons in the core."], "caution": "Some of these results are doubtful; see the notes after them.", "structure": {"cell": {"a": 8.018, "b": 13.891, "c": 8.539, "beta": 108.3}, "sites": [["K", "2a", 0, 0, 0], ["K", "4g", 0, 0.3372, 0], ["Sm", "4h", 0, 0.1673, 0.5], ["Ac", "2d", 0, 0.5, 0.5], ["Te", "4i", 0.2253, 0, 0.7185], ["Te", "8j", 0.2472, 0.3263, 0.7197]], "relaxed_in": "r²SCAN+rVV10", "starting_structure": "a calculated one from the Alexandria database"}, "values": {"refractive_index_at_long_wavelengths": 2.45, "electronic_permittivity": 6.0, "refractive_index_at_589_nm": 2.73, "refractive_index_at_589_nm_by_polarisation": {"perpendicular to the ab plane": 2.55, "along b": 2.81, "along a": 2.82}, "birefringence_at_long_wavelengths": 0.155, "birefringence_at_589_nm": 0.268, "abbe_number": null, "onset_of_direct_absorption_at_1_per_μm_eV": 2.74, "onset_above_band_gap_eV": 0.65, "onset_of_direct_absorption_at_10_per_μm_eV": 2.91, "direct_absorption_at_589_nm_per_μm": 0, "efficiency_of_an_ideal_solar_cell_0.5_μm_thick_by_direct_absorption_percent": 6.2}, "ground_state": {"method": "r²SCAN+rVV10", "program": "our DFT code", "energy_above_hull_meV_per_atom": 7, "magnetic_order_without_4f_moments": "none"}, "notes_on_the_results": {"notes": ["Every transition is moved up by 0.39 eV, which makes the least direct gap 2.57 eV, as in HSE06. The band gap in HSE06 is 2.10 eV, and without phonons nothing is absorbed between the two.", "The transition across r²SCAN+rVV10's least direct gap, at a point near k = (0, 0.87, 0), is forbidden or nearly so: its Kane energy 2|p|²/m is under 0.01 eV. The first transition at that point whose mean Kane energy is 1 eV or more lies 0.30 eV higher.", "Some polarisation reaches 1 per μm at 2.73 eV, and at 2.88 eV all of them do, a spread of 0.15 eV. The first polarisation lies at 9° from a and the last perpendicular to the ab plane, 79° apart.", "Up to 10 eV, the mean ε₂, smoothed by 0.1 eV, has peaks of 10 at 3.3 eV and 9.2 at 5.5 eV.", "The mean index rises by 0.3464 from 656 to 486 nm, for an Abbe number of 5.0, which doesn't count, since the crystal absorbs at or near those wavelengths.", "Sunlight (AM1.5G) offers 12.6 mA/cm² above the band gap of 2.10 eV, of which a film 500 nm thick on a mirror, with no reflection at its front, absorbs 3.8 by direct transitions. With only the radiative loss of a perfect absorber with that gap, a film's efficiency would be 6.2%. With so indirect a gap a real film also absorbs with a phonon's help, as silicon does, and could be far more efficient.", "Spin–orbit coupling, which is left out, narrows the least direct gap by an estimated 0.14 eV, and may move the onsets by as much.", "The remaining notes are on the crystal's structure and ground state.", "The ground state's band edges weren't searched for again with spin–orbit coupling, so its gap with that may be too wide."]}, "run_times": {"this_property": ["Our DFT code, HSE06 single point with band energies (12 atoms, 3×3×3 k-mesh, bands at 7 k-points): 3.7 min on 32 vCPUs (Intel Xeon).", "Our DFT code, r²SCAN+rVV10 single point with independent-particle optics, 2 runs (12 atoms, 36 k-points): 52 s (1 k-point for the optics, 48 empty bands) and 15 min (99 empty bands, k·p interpolation between the k-points) on 4 vCPUs (Intel Xeon).", "Together these used 3.0 vCPU-hours."]}}